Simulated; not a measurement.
{"formula": "C3H10Cl2N2O4", "space_group": "P-1", "property": "spin–orbit splittings at the band edges", "method": {"name": "r²SCAN with spin–orbit coupling", "program": "dft", "known_error": "In our tests on 11 semiconductors with no atom heavier than tellurium, r²SCAN's split-off energies were typically 5% under the measured ones (in Carrier and Wei, arXiv:cond-mat/0403409), while its gaps are usually too narrow, and its spin splittings have had only one test against measurement (Sakano et al., arXiv:1205.3005)."}, "notes": ["The bands, and so the gap, were made self-consistent with spin–orbit coupling, with no atom moved.", "The crystal has an inversion, which with time reversal keeps every level twofold, so no band's spins are split.", "Coordinates of k are in the reciprocal axes of the conventional cell.", "The remaining notes are on the crystal's structure and ground state.", "In a crystal of molecules, the gap in r²SCAN+rVV10 was typically 35 to 45% narrower than by G₀W₀ in our tests."], "structure": {"cell": {"a": 5.922, "b": 7.376, "c": 9.241, "alpha": 93.21, "beta": 101.47, "gamma": 91.25}, "sites": [["C", "2i", 0.1418, 0.1159, 0.3108], ["C", "2i", 0.1462, 0.7522, 0.8843], ["C", "2i", 0.1989, 0.741, 0.6307], ["H", "2i", -0.0056, 0.5375, 0.2958], ["H", "2i", 0.0432, -0.0121, 0.2881], ["H", "2i", 0.1079, 0.7302, 0.5165], ["H", "2i", 0.2225, 0.1372, 0.4269], ["H", "2i", 0.2203, 0.4471, 0.2446], ["H", "2i", 0.2403, 0.8824, 0.9029], ["H", "2i", 0.2691, 0.1212, 0.2411], ["H", "2i", 0.2606, 0.6388, 0.9036], ["H", "2i", 0.2948, 0.8699, 0.6576], ["H", "2i", 0.3116, 0.6272, 0.6537], ["O", "2i", 0.2082, 0.2495, 0.6816], ["O", "2i", 0.4121, 0.7793, 0.3601], ["O", "2i", 0.4858, 0.1042, 0.8529], ["O", "2i", 0.484, 0.5776, 0.1662], ["N", "2i", 0.0206, 0.7334, 0.7249], ["N", "2i", 0.109, 0.4358, 0.3154], ["Cl", "2i", 0.0489, 0.2543, 0.9944], ["Cl", "2i", 0.4515, 0.2488, 0.7518]], "relaxed_in": "r²SCAN+rVV10", "starting_structure": "a measured one from the Crystallography Open Database"}, "values": {"r²SCAN_gap_without_the_coupling_eV": 6.22, "r²SCAN_gap_with_the_coupling_eV": 6.22, "valence_top_at": "Γ", "conduction_bottom_at": "near k = (0.33, 0, −0.33)", "valence_spin_splitting_meV": 0, "valence_spin_splitting_coefficient_α_eV_Å": 0, "conduction_spin_splitting_meV": 0, "conduction_spin_splitting_coefficient_α_eV_Å": 0}, "ground_state": {"method": "r²SCAN+rVV10", "program": "dft", "energy_above_hull_meV_per_atom": 654, "magnetic_order": "none"}, "notes_on_the_results": {"notes": ["Without the coupling, neither edge is a threefold level that lies clear of the other bands, so no split-off energy is given."]}, "run_times": {"this_property": ["r²SCAN single point, 2 runs (42 atoms): 7 s (24 k-points) and 16 s (96 k-points) on 16 vCPUs (AMD EPYC).", "r²SCAN single point with band energies, 2 runs (42 atoms, 24 k-points): 12 s (bands at 44 k-points) and 19 s (bands at 107 k-points) on 16 vCPUs (AMD EPYC).", "r²SCAN+SOC single point with band energies (42 atoms, 24 k-points, with a search for the band edges over many further k-points): 20 s on 16 vCPUs (AMD EPYC).", "Together these used 20 vCPU-minutes."]}}